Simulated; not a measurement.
{"formula": "Zr6ZnIn", "space_group": "Pm-3", "property": "relaxed structure and formation energy", "method": {"name": "r²SCAN", "program": "dft", "known_error": "On alloys and other crystals with few anions or none in our tests, it missed measured formation enthalpies by 0.05 eV per atom and volumes by 1.5% on average. Its competing phases and elements may have used any of our builds. Put on one zero, their energies agreed within 0.13 meV per atom in nine of ten, but about one magnetic run in fifty ended in another state."}, "notes": ["A learned potential took the relaxation's first steps, and DFT finished it. No distortion of lower symmetry was looked for, except any that an order of spins or orbitals brings, so the crystal may be unstable against one.", "The hull is built from a list of measured and predicted phases of these elements, in the same method. Most of those were relaxed by a learned potential and then loosely by DFT, which in a few left the potential's cell as it was.", "In our tests the cohesive energies of 22 transition metals missed by 0.4 eV per atom on average, and a compound carries its elements' errors in proportion.", "The states at the Fermi level are averaged over about 0.1 eV.", "The formation energy is relative to ω-Zr (lower in r²SCAN than its usual form), hcp Zn and tetragonal In."], "values": {"formation_energy_eV_per_atom": -0.202, "energy_above_hull_meV_per_atom": 28, "cohesive_energy_eV_per_atom": 4.95, "band_gap_eV": 0.0, "states_at_fermi_level_per_eV_per_atom": 0.38, "unenhanced_sommerfeld_coefficient_mJ_per_K2_per_mol_of_atoms": 0.89, "density_g_per_cm3": 6.99, "volume_Å3_per_atom": 21.59, "magnetic_order": "none", "dimensions_of_bonding": 3, "is_polar": false, "nearest_neighbours_Å": {"Zr–Zr": 2.74, "Zr–Zn": 3.1, "Zr–In": 3.12}, "neighbours": {"Zr": "10 Zr (1 at 2.74, 1 at 2.83 and 8 at 3.41 Å), 2 Zn at 3.10 Å and 2 In at 3.12 Å", "Zn": "12 Zr at 3.10 Å [icosahedron]", "In": "12 Zr at 3.12 Å [icosahedron]"}, "lowest_mixture_of_other_formulas": [{"formula": "Zr3In", "space_group": "Pm-3m", "share_of_atoms": 0.5, "formation_energy_eV_per_atom": -0.298, "structure_is_from": "the Materials Project"}, {"formula": "ZrZn", "space_group": "Pm-3m", "share_of_atoms": 0.25, "formation_energy_eV_per_atom": -0.322, "structure_is_from": "the Materials Project"}, {"formula": "Zr", "share_of_atoms": 0.25}], "energy_above_that_mixture_meV_per_atom": 28}, "structure": {"cell": {"a": 5.569}, "sites": [["Zr", "6f", 0.2464, 0, 0.5], ["Zn", "1a", 0, 0, 0], ["In", "1b", 0.5, 0.5, 0.5]], "relaxed_in": "r²SCAN", "before_relaxation": {"source": "a guess, made by putting other elements into a known structure and scaling its cell", "space_group": "Pm-3", "cell": {"a": 5.573}, "sites": [["Zr", "6f", 0.2487, 0, 0.5], ["Zn", "1a", 0, 0, 0], ["In", "1b", 0.5, 0.5, 0.5]]}}, "notes_on_the_results": {"notes": ["Another structure of this formula, one from Alexandria in space group P4/mmm, lies 11 meV per atom below the crystal. That structure has a formation energy of −0.212 eV per atom and 21.3 Å³ per atom, and is listed with 8 atoms in its primitive cell. On its own mesh of k-points, that structure's gap is zero in r²SCAN.", "No lower state came from starting with parallel spins."]}, "run_times": {"relaxation_and_ground_state": ["The learned potential PET-MAD, first guess at the structure, which DFT may not use (8 atoms): 9 s on 4 vCPUs (Intel Xeon).", "r²SCAN single point, 5 runs (8 atoms): from 9 s (250 k-points, light settings) to 17 s (250 k-points, spin-polarised, light settings) on 4 vCPUs (Intel Xeon), summing to 72 s.", "r²SCAN relaxation (8 atoms, 250 k-points, 6 steps): 20 s on 4 vCPUs (Intel Xeon).", "r²SCAN single point with band energies (8 atoms, 250 k-points, bands at 98 k-points): 23 s on 4 vCPUs (Intel Xeon).", "Together these used 8.3 vCPU-minutes."]}}